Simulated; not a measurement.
{"formula": "Na2Tl2PdO6", "space_group": "C2/m", "property": "effective masses", "method": {"name": "r²SCAN without spin–orbit coupling or phonons, as the bare bands' conductivity masses, averaged over each edge's carriers at 300 K", "program": "The DFT code and BoltzTraP2 26.3.1", "known_error": "We have no test on the edges of a gap that may lie between d levels, whose masses depend strongly on the functional."}, "notes": ["A carrier's mass is the harmonic mean over directions.", "The distance to the next band is the least at one k-point, among the states within 0.1 eV of the edge.", "Coordinates of k are in the reciprocal axes of the conventional cell.", "The remaining notes are on the crystal's structure and ground state.", "In our tests on compounds of Rh, Ir, Pd, Pt or Au with oxygen or a halogen, the gap in r²SCAN was typically 30 to 50% narrower than HSE06's, which may itself be too wide."], "caution": "Some of these results are doubtful; see the notes after them.", "structure": {"cell": {"a": 5.751, "b": 9.724, "c": 5.753, "beta": 107.82}, "sites": [["Na", "4g", 0, 0.1584, 0], ["Tl", "4h", 0, 0.3361, 0.5], ["Pd", "2c", 0, 0, 0.5], ["O", "4i", 0.2282, 0, 0.2986], ["O", "8j", 0.2064, 0.1515, 0.7037]], "relaxed_in": "r²SCAN", "starting_structure": "a calculated one from the Alexandria database"}, "values": {"electron_mass_mₑ": 0.51, "electron_masses_by_direction_mₑ": {"at 2° from a": 0.47, "along b": 0.5, "at 2° from the normal to the ab plane": 0.57}, "electron_density_of_states_mass_mₑ": 0.5, "effective_density_of_conduction_states_at_300_K_per_cm3": 8.8e+18, "conduction_bottom_at": "Γ", "distance_to_the_next_conduction_band_eV": 0.74, "hole_mass_mₑ": 2.6, "hole_masses_by_direction_mₑ": {"along b": 1.9, "at 6° from the normal to the bc plane": 2.1, "at 6° from c": 5.7}, "hole_density_of_states_mass_mₑ": 5.2, "effective_density_of_valence_states_at_300_K_per_cm3": 3e+20, "valence_top_at": "zone-boundary point k = (0.5, 0.5, −0.5)", "distance_to_the_next_valence_band_eV": 0.0}, "ground_state": {"method": "r²SCAN", "program": "dft", "energy_above_hull_meV_per_atom": 37, "magnetic_order": "none"}, "notes_on_the_results": {"notes": ["HSE06 puts the valence top at zone-boundary point k = (0, 1, 0), so the holes' masses may differ from these."]}, "run_times": {"this_property": ["r²SCAN single point with band energies (11 atoms, 63 k-points, bands at 107 k-points): 17 s on 4 vCPUs (Intel Xeon).", "r²SCAN single point with band energies, 4 runs (11 atoms, 63 k-points): from 14 s (bands at 258 k-points) to 21 s (bands at 295 k-points) on 16 vCPUs (Intel Xeon), summing to 65 s.", "BoltzTraP2, band interpolation and Boltzmann transport (11 atoms, 5 bands, 620 irreducible k-points): 11 s on 4 vCPUs (AMD EPYC).", "Together these used 19 vCPU-minutes."]}}